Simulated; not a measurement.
{"formula": "Li4MnSi2S7", "space_group": "Cc", "property": "refractive index and optical absorption", "method": {"name": "r²SCAN by independent particles, moved to HSE06's gap, without excitons, local fields, phonons or spin–orbit coupling", "program": "dft", "known_error": "We have no test on magnets, and in our tests on 54 other crystals with direct gaps over 1.2 eV, it missed the refractive index measured below the gap by 3% on average."}, "notes": ["In a magnet one shift for all transitions is crude, and those within an ion's own shell, which colour many such crystals, are missing.", "The onsets share the error of HSE06's gap. We have no test on such salts of divalent manganese, and in our tests on ten ionic halides without moments, to which it gave 4 to 6 eV, HSE06 was 1.1 to 2.6 eV narrower than the measured band gap.", "The remaining notes are on the crystal's structure and ground state.", "r²SCAN can choose the wrong magnetic order, or give one to a crystal that really has none."], "caution": "The crystal's structure or ground state is in some doubt; see the notes after the results.", "values": {"refractive_index_at_long_wavelengths": 2.04, "electronic_permittivity": 4.16, "refractive_index_at_589_nm": 2.09, "refractive_index_at_589_nm_by_polarisation": {"at 22° from c": 2.08, "along b": 2.1, "at 27° from a": 2.11}, "birefringence_at_long_wavelengths": 0.025, "birefringence_at_589_nm": 0.031, "abbe_number": 26, "onset_of_direct_absorption_at_1_per_μm_eV": 4.25, "onset_above_band_gap_eV": 0.08, "onset_of_direct_absorption_at_10_per_μm_eV": 5.13, "direct_absorption_at_589_nm_per_μm": 0, "efficiency_of_an_ideal_solar_cell_0.5_μm_thick_by_direct_absorption_percent": 0.0}, "structure": {"cell": {"a": 16.667, "b": 6.625, "c": 10.089, "beta": 94.86}, "sites": [["Li", "4a", 0, 0.1421, 0], ["Li", "4a", 0.0665, 0.3259, 0.3437], ["Li", "4a", 0.207, 0.3158, 0.0629], ["Li", "4a", 0.2767, 0.1679, 0.4267], ["Mn", "4a", 0.4263, 0.1784, 0.1496], ["Si", "4a", 0.1373, 0.1687, 0.7236], ["Si", "4a", 0.3485, 0.3243, 0.7869], ["S", "4a", 0.0459, 0.1962, 0.5627], ["S", "4a", 0.1016, 0.3269, 0.8881], ["S", "4a", 0.1701, 0.1334, 0.2542], ["S", "4a", 0.2411, 0.3267, 0.6436], ["S", "4a", 0.3224, 0.1765, 0.9637], ["S", "4a", 0.3808, 0.3725, 0.3326], ["S", "4a", 0.4425, 0.1813, 0.6934]], "relaxed_in": "r²SCAN", "starting_structure": "a guess, made by putting other elements into another crystal's structure, and relaxing or resizing it with learned potentials"}, "ground_state": {"method": "r²SCAN", "program": "dft", "energy_above_hull_meV_per_atom": 0, "magnetic_order": "antiferromagnetic"}, "notes_on_the_results": {"notes": ["Every transition is moved up by 1.16 eV, which makes the least direct gap 4.19 eV, as in HSE06. That is also its band gap, to within 0.02 eV.", "The transition across r²SCAN's least direct gap is forbidden or nearly so: its Kane energy 2|p|²/m is under 0.01 eV. The first transition at that point whose mean Kane energy is 1 eV or more lies 1.56 eV higher.", "Some polarisation reaches 1 per μm at 4.22 eV, and at 4.43 eV all of them do, a spread of 0.21 eV. The first polarisation lies at 25° from a and the last at 37° from c, 57° apart.", "Up to 11 eV, the mean ε₂, smoothed by 0.1 eV, has a peak of 7.2 at 9.0 eV.", "The remaining notes are on the crystal's structure and ground state.", "Without a U, the gap in r²SCAN of a compound with moments on an open d shell can be several times too narrow."]}, "run_times": {"this_property": ["HSE06 single point with band energies (56 atoms, 4 k-points, bands at 9 k-points, spin-polarised): 3.1 min on 32 vCPUs (Intel Xeon).", "r²SCAN single point with independent-particle optics (56 atoms, 40 k-points, 386 bands, k·p interpolation between the k-points, spin-polarised): 14 min on 16 vCPUs (Intel Xeon).", "r²SCAN single point with independent-particle optics (56 atoms, 40 k-points, 1 k-point for the optics, 120 empty bands, spin-polarised): 9.3 min on 16 vCPUs (Intel Xeon).", "Together these used 7.9 vCPU-hours."]}}